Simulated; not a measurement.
{"formula": "PdPtAg", "space_group": "P3m1", "property": "plasma frequency and Fermi velocity", "method": {"name": "r²SCAN", "program": "The DFT code and BoltzTraP2 26.3.1", "known_error": "In our tests on 28 metals, its plasma frequencies missed the measured ones by 13% in the median and were mostly too high, most of all in the magnets Fe and FeSn, at 1.7 and 2.6 times the measured."}, "notes": ["BoltzTraP2 interpolated the bands from 449 irreducible k-points. The sums over the Fermi surface are at 300 K, without spin–orbit coupling. The plasma frequency is Drude's, unscreened. All electrons are taken to have one mean free path λ, which isn't calculated. Correlations that make electrons heavier are left out."], "values": {"plasma_frequency_eV": 6.45, "rms_fermi_velocity_1e5_m_per_s": 4.87, "resistivity_times_mean_free_path_1e-16_ohm_m2": 7.05, "lowest_plasma_frequency_eV": 5.26, "highest_plasma_frequency_eV": 6.97, "resistivity_times_mean_free_path_along_best_axis_1e-16_ohm_m2": 5.91, "resistivity_times_mean_free_path_along_worst_axis_1e-16_ohm_m2": 11.5}, "structure": {"cell": {"a": 2.778, "c": 7.028}, "sites": [["Pd", "1a", 0, 0, 0], ["Pt", "1b", "1/3", "2/3", 0.329], ["Ag", "1c", "2/3", "1/3", 0.6683]], "relaxed_in": "r²SCAN", "starting_structure": "a calculated one from the Alexandria database"}, "ground_state": {"method": "r²SCAN", "program": "dft", "energy_above_hull_meV_per_atom": 28, "magnetic_order": "none"}, "notes_on_the_results": {"notes": ["The plasma frequency is 6.97 eV in the ab plane and 5.26 along c, with a root mean square of 6.45. On their own k-mesh, these sums have 1.05 states per eV and atom at the Fermi level.", "The resistivity times λ is 5.91 × 10⁻¹⁶ Ω m² in the ab plane and 11.5 along c, with a harmonic mean of 7.05."]}, "run_times": {"this_property": ["r²SCAN single point with band energies, 3 runs (3 atoms, 1,125 k-points): from 13 s (bands at 449 k-points) to 19 s (bands at 320 k-points) on 4 vCPUs (AMD EPYC), summing to 48 s.", "BoltzTraP2, band interpolation and Boltzmann transport, 2 runs (3 atoms, 7 bands): 13 s (449 irreducible k-points) and 14 s (204 irreducible k-points) on 4 vCPUs (AMD EPYC).", "Together these used 5.0 vCPU-minutes."]}}